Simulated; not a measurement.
{"formula": "Ca2Ag5Au4", "space_group": "Fmmm", "property": "electric field gradients and quadrupole couplings", "method": {"name": "r²SCAN", "program": "dft", "known_error": "These runs use's own PAW data, which differ from the ground state's."}, "notes": ["The gradients are for atoms at rest. Vzz is the tensor's principal value of largest size. A coupling is the size of eQVzz/h, for the isotope's tabulated quadrupole moment Q (Stone, IAEA, INDC(NDS)-0833, 2021). A site's number counts its element's sites in the structure's order.", "Spin–orbit coupling is left out, which can move the gradients at and beside Au. In our tests it moved some heavy elements' by next to nothing, and Bi's in Bi₂Se₃ by over half."], "caution": "Some of these results are doubtful; see the notes after them.", "structure": {"cell": {"a": 5.55, "b": 9.26, "c": 18.464}, "sites": [["Ca", "8i", 0, 0, 0.3643], ["Ag", "4a", 0, 0, 0], ["Ag", "8e", 0.25, 0.25, 0], ["Ag", "8f", 0.25, 0.25, 0.25], ["Au", "16m", 0, 0.16, 0.1281]], "relaxed_in": "r²SCAN", "starting_structure": "a calculated one from the Alexandria database"}, "values": {"sites": {"Ca": {"Vzz_1e21_V_per_m2": 3.42, "asymmetry": 0.17, "isotope": "43Ca", "quadrupole_coupling_size_MHz": 3.37, "highest_NQR_line_MHz": 0.721}, "Ag1": {"Vzz_1e21_V_per_m2": 10.4, "asymmetry": 0.22}, "Ag2": {"Vzz_1e21_V_per_m2": 9.16, "asymmetry": 0.74}, "Ag3": {"Vzz_1e21_V_per_m2": 11.6, "asymmetry": 0.04}, "Au": {"Vzz_1e21_V_per_m2": -19.6, "asymmetry": 0.16, "Vzz_axis": "at 30° to its shortest bond (to Ag)", "isotope": "197Au", "quadrupole_coupling_size_MHz": 259, "highest_NQR_line_MHz": 130}}}, "ground_state": {"method": "r²SCAN", "program": "dft", "energy_above_hull_meV_per_atom": 97, "magnetic_order": "none"}, "notes_on_the_results": {"notes": ["By Löwdin's projections in the DFT code, Au's d orbitals hold 9.77 electrons, and dxy + dx²−y² − (dxz + dyz)/2 − dz² is +0.01, with z along the axis of Vzz. These counts move charge from anions to cations, so they compare only between sites with like neighbours, and to about 0.03 electron. A positive imbalance makes Vzz more positive, but uneven p orbitals, which aren't counted, often outweigh it.", "The gradient at Au is less sure than the known error says. Those of linear gold(I) were 11 to 38% too small, and those of square-planar gold(III) up to 1.9 mm/s off, most of all where the measured one is near zero.", "At Ca, Ag1, Ag2 and Ag3, a coarser mesh of k-points may change the gradient by up to a quarter, or by 0.04 × 10²¹ V/m² where it is small."]}, "run_times": {"this_property": ["r²SCAN single point with electric field gradients (11 atoms, 768 k-points): 88 s on 4 vCPUs (Intel Xeon).", "r²SCAN single point with electric field gradients on a coarser k-mesh as a check (11 atoms, 384 k-points): 51 s on 4 vCPUs (Intel Xeon).", "r²SCAN single point (11 atoms, 384 k-points): 95 s on 4 vCPUs (Intel Xeon).", "Together these used 16 vCPU-minutes."]}}